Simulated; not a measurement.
{"material": "amorphous Ge₄₄As₂₀Te₃₆", "family": "selector and phase-change alloys", "design": {"base": "Ge", "second": "As", "second_percent": 20, "third": "Te", "third_percent": 36, "fourth": null, "fourth_percent": 0}, "nominal_atomic_percent": {"As": 20.0, "Ge": 44.0, "Te": 36.0}, "method": "One cell of this glass, which learned potentials quenched from the melt and DFT then relaxed. One cell's values scatter about the glass's. The melts were cooled under a load, which was chosen to bring six trial glasses near their measured densities. So fast a quench leaves more disorder than a real glass has, and the composition may really crystallise or unmix. The cells were relaxed in r²SCAN+rVV10 at one k-point, without spin, first by VASP and then more tightly by our DFT code, which moved this cell's atoms by up to 0.12 Å. The density, the neighbours, the spectrum and HSE06's levels are our DFT code's, of the cells as it left them. The moduli, the formation energy and any dielectric constant are VASP's, of the cells as VASP had left them. A cell counts as relaxed if no force is over 0.15 eV/Å. A learned potential proposes how the ions follow a strain or a field, and directions in which it slides are pinned. That can leave one cell's modulus a fifth too high. The moduli are Voigt's averages, an upper bound. Neighbours are counted within 0.4 Å of the sum of their covalent radii but not across four-membered rings, and their means are over the atoms. The mean bond length averages each kind of bond's median. The formation energy is from the elements' crystals and molecules, whose runs had their own cutoff and k-meshes, with no correction. The electrons' responses are plain r²SCAN's. The spectrum is our DFT code's, of independent electrons on a 2×2×2 mesh, with the empty bands raised by HSE06's shift. Tauc's line is fitted where α is 100,000 to 400,000 per cm. The index is at 1550 nm, from that spectrum alone. The index leaves out the defects' absorption, below the Tauc gap or under 0.25 eV in r²SCAN. A nearly gapless cell's index can be a fifth from the others'. In plain r²SCAN this cell's gap is 0.33 eV at Γ, but 0.09 eV on the spectrum's mesh, so a gap at Γ overstates its band gap.", "check_against_measurements": {"summary": "Against measurements on chalcogenide films and glasses, this method's mean error, and its root-mean-square error in a change, were: density 3% low and 4% (32 cases, and 1 with no value); Young's modulus 14% low and 20% (32 cases); index 7% high and 11% (18 cases); dielectric constant κ 4% high and 24% (8 cases, and 2 with no value); Tauc gap 22% low and 29% (27 cases). Over amorphous materials of all sorts, they were 1% high and 2% for 50 bond lengths, and 1% high and 13% for 53 coordination numbers. Between like materials the Tauc gap did no better than predicting no change. There were too few cases to judge dielectric constant κ. No formation energy or thermal conductivity was compared. The check didn't have our DFT code's relaxation, spectra and levels, so the errors with those are untested.", "properties": {"density": {"bar": "met", "least_change_taken_as_resolved": "10%"}, "Young's modulus": {"bar": "missed, with an error in a change of 20%, against a bar of 13% and 44% for predicting no change", "least_change_taken_as_resolved": "22%"}, "refractive index": {"bar": "missed, with an error in a change of 11%, against a bar of 3.5% and 22% for predicting no change", "least_change_taken_as_resolved": "13%"}, "mean bond length": {"bar": "missed, with an error in a change of 2.7% among films, against a bar of 2% and 22% for predicting no change", "least_change_taken_as_resolved": "4%"}, "mean coordination number": {"bar": "missed, with an error in a change of 13% (15% among films), against a bar of 10% and 69% for predicting no change", "least_change_taken_as_resolved": "17%"}}, "failed": {"Tauc gap, between like materials": "an error in a change of 29%, against a bar of 9% and 24% for predicting no change"}}, "atoms_in_the_cell": {"As": 20, "Ge": 44, "Te": 36}, "density_g_per_cm3": 5.267, "youngs_modulus_gpa": null, "mean_coordination": 3.04, "mean_bond_length_angstrom": 2.578, "formation_energy_ev_per_atom": 0.079, "refractive_index": 4.154, "tauc_gap_ev": null, "bulk_modulus_gpa": null, "shear_modulus_gpa": null, "hse06_gap_between_levels_at_gamma_ev": 0.447, "failures": ["It gave no response to a field. As VASP had left it, its gap in r²SCAN is under 0.25 eV, which is too narrow for a finite field."], "structure_from_the_learned_potential": {"cubic_cell_side_angstrom": 14.312, "positions_angstrom": {"As": [[4.136, 12.384, 9.358], [2.406, 1.842, 10.287], [10.674, 5.367, 13.216], [9.921, 9.674, 7.332], [5.444, 11.735, 3.158], [13.019, 13.726, 3.029], [7.588, 10.517, 7.168], [1.64, 12.498, 9.448], [9.631, 3.159, 7.782], [7.309, 3.847, 12.719], [6.383, 9.398, 9.075], [7.004, 8.657, 5.647], [10.475, 10.587, 0.766], [14.09, 1.68, 2.464], [8.376, 8.779, 3.624], [11.825, 7.542, 12.91], [3.133, 10.124, 6.054], [10.538, 5.125, 9.051], [5.318, 10.193, 1.191], [12.366, 2.165, 0.704]], "Ge": [[10.948, 3.954, 11.206], [0.244, 3.618, 6.271], [7.632, 1.418, 2.195], [7.781, 11.103, 3.164], [0.035, 5.294, 4.467], [10.856, 13.119, 11.454], [4.097, 4.018, 3.351], [10.439, 13.562, 8.861], [0.371, 12.819, 1.533], [1.857, 0.127, 7.795], [9.951, 8.716, 9.59], [2.707, 4.911, 13.508], [0.418, 7.685, 4.917], [5.079, 9.784, 4.62], [0.533, 3.453, 10.328], [11.226, 3.223, 2.575], [5.428, 1.76, 1.137], [12.882, 1.724, 6.452], [11.618, 12.327, 13.754], [14.236, 9.055, 2.711], [9.856, 9.084, 13.237], [4.24, 1.502, 3.329], [10.909, 8.601, 4.563], [8.913, 2.568, 11.43], [12.67, 2.375, 10.408], [6.888, 6.753, 2.53], [4.116, 10.1, 8.347], [0.464, 10.225, 7.792], [12.038, 5.29, 3.597], [8.015, 2.081, 9.216], [8.48, 5.944, 12.302], [3.548, 2.804, 12.252], [1.958, 10.291, 11.566], [2.21, 0.441, 4.464], [3.039, 10.831, 0.536], [11.492, 11.776, 7.407], [11.542, 14.179, 1.119], [9.332, 13.936, 2.165], [5.385, 3.999, 11.198], [1.513, 14.08, 11.342], [11.413, 1.562, 8.434], [8.265, 3.825, 4.879], [8.704, 6.587, 9.892], [3.042, 13.068, 13.283]], "Te": [[11.823, 7.402, 2.126], [12.993, 11.265, 9.539], [9.13, 10.607, 11.212], [2.164, 8.643, 9.439], [13.258, 0.415, 12.017], [10.906, 1.656, 4.656], [1.626, 0.711, 0.815], [0.264, 5.132, 8.368], [2.213, 8.607, 13.724], [12.271, 7.786, 10.34], [7.575, 7.885, 13.769], [2.616, 2.635, 6.14], [4.546, 11.312, 11.761], [4.2, 6.24, 11.633], [5.314, 4.383, 0.977], [7.858, 13.888, 8.605], [12.592, 10.774, 3.919], [0.215, 4.933, 12.409], [5.879, 5.416, 4.862], [3.767, 13.342, 6.228], [6.45, 6.789, 8.616], [9.331, 12.708, 4.478], [1.723, 4.936, 2.495], [1.987, 11.327, 2.937], [14.047, 13.745, 6.27], [8.72, 3.838, 2.04], [4.442, 8.119, 2.625], [2.806, 7.443, 5.952], [10.258, 5.814, 5.424], [13.972, 11.288, 13.815], [9.141, 0.397, 12.819], [13.124, 8.18, 6.935], [8.219, 11.977, 0.671], [5.073, 0.711, 13.056], [6.569, 1.202, 4.568], [5.789, 3.268, 8.708]]}}, "structure_relaxed_by_dft": {"cubic_cell_side_angstrom": 14.307, "positions_angstrom": {"As": [[4.132, 12.26, 9.453], [2.446, 1.825, 10.312], [10.66, 5.383, 13.217], [9.952, 9.816, 7.316], [5.4, 11.666, 3.001], [12.996, 13.865, 3.061], [7.589, 10.528, 7.033], [1.645, 12.424, 9.529], [9.684, 3.245, 7.761], [7.306, 3.871, 12.761], [6.447, 9.358, 8.957], [6.99, 8.649, 5.534], [10.498, 10.626, 0.766], [13.946, 1.843, 2.465], [8.384, 8.632, 3.546], [11.828, 7.547, 12.917], [3.106, 10.061, 6.077], [10.614, 5.17, 9.037], [5.239, 9.995, 1.176], [12.226, 2.272, 0.7]], "Ge": [[10.953, 3.993, 11.205], [0.299, 3.564, 6.287], [7.597, 1.386, 2.169], [7.736, 10.95, 3.039], [0.024, 5.206, 4.482], [10.947, 13.042, 11.376], [4.01, 3.817, 3.293], [10.48, 13.656, 8.817], [0.406, 13.003, 1.584], [2.032, 0.149, 7.816], [9.989, 8.747, 9.559], [2.827, 5.858, 13.34], [0.535, 7.544, 4.946], [5.035, 9.82, 4.601], [0.606, 3.456, 10.369], [11.153, 3.3, 2.634], [5.41, 1.651, 1.036], [12.891, 1.741, 6.48], [11.646, 12.382, 13.753], [0.054, 9.049, 2.894], [9.888, 9.113, 13.226], [4.227, 1.283, 3.242], [11.206, 8.777, 4.892], [8.919, 2.6, 11.456], [12.707, 2.417, 10.472], [6.669, 6.751, 2.61], [4.099, 10.015, 8.351], [0.333, 10.162, 7.635], [11.953, 5.358, 3.722], [8.054, 2.177, 9.215], [8.461, 5.952, 12.272], [3.392, 2.763, 12.466], [1.519, 10.282, 11.373], [2.25, 0.136, 4.459], [2.955, 10.659, 0.488], [11.486, 11.922, 7.275], [11.523, 14.235, 1.127], [9.297, 13.89, 2.081], [5.283, 3.982, 11.318], [1.533, 14.095, 11.348], [11.439, 1.655, 8.47], [8.242, 3.713, 4.939], [8.747, 6.599, 9.871], [2.982, 13.165, 13.327]], "Te": [[12.012, 7.532, 2.306], [12.887, 11.228, 9.406], [9.176, 10.65, 11.201], [2.063, 8.586, 9.348], [13.306, 0.407, 12.023], [10.886, 1.681, 4.703], [1.561, 0.963, 0.893], [0.47, 5.097, 8.381], [1.819, 8.431, 13.763], [12.357, 7.816, 10.396], [7.637, 7.899, 13.79], [2.626, 2.459, 6.051], [4.126, 11.112, 11.849], [4.512, 6.466, 11.379], [5.161, 4.253, 0.915], [7.911, 13.965, 8.604], [12.955, 10.808, 4.292], [0.389, 5.099, 12.38], [5.829, 5.213, 4.823], [3.86, 13.209, 6.241], [6.596, 6.78, 8.403], [9.335, 12.568, 4.333], [1.664, 4.807, 2.47], [2.052, 11.495, 2.887], [14.092, 13.782, 6.383], [8.64, 3.85, 2.144], [4.21, 8.089, 2.776], [2.918, 7.33, 5.985], [9.987, 5.873, 5.384], [14.049, 11.406, 13.918], [9.222, 0.395, 12.76], [13.085, 7.922, 6.904], [8.21, 11.918, 0.579], [5.14, 0.648, 12.912], [6.534, 1.031, 4.523], [5.776, 3.281, 8.81]]}}, "structure_as_vasp_had_left_it": {"cubic_cell_side_angstrom": 14.322, "positions_angstrom": {"As": [[4.134, 12.274, 9.484], [2.445, 1.83, 10.334], [10.671, 5.379, 13.232], [9.96, 9.825, 7.328], [5.411, 11.686, 2.988], [13.0, 13.894, 3.057], [7.597, 10.541, 7.035], [1.642, 12.433, 9.555], [9.694, 3.261, 7.759], [7.314, 3.871, 12.77], [6.459, 9.374, 8.967], [6.984, 8.66, 5.537], [10.516, 10.635, 0.772], [13.939, 1.862, 2.453], [8.379, 8.621, 3.546], [11.844, 7.545, 12.942], [3.111, 10.1, 6.095], [10.628, 5.181, 9.047], [5.231, 9.999, 1.175], [12.221, 2.281, 0.676]], "Ge": [[10.964, 3.991, 11.213], [0.307, 3.567, 6.292], [7.606, 1.384, 2.165], [7.744, 10.943, 3.025], [0.032, 5.202, 4.478], [10.942, 13.041, 11.38], [4.024, 3.807, 3.303], [10.473, 13.666, 8.809], [0.409, 13.039, 1.584], [2.042, 0.156, 7.851], [10.004, 8.765, 9.582], [2.827, 5.804, 13.322], [0.549, 7.535, 4.967], [5.036, 9.854, 4.608], [0.594, 3.451, 10.371], [11.162, 3.323, 2.618], [5.412, 1.645, 1.04], [12.905, 1.753, 6.482], [11.662, 12.393, 13.761], [0.081, 9.083, 2.951], [9.904, 9.113, 13.253], [4.234, 1.265, 3.252], [11.239, 8.802, 4.926], [8.926, 2.597, 11.458], [12.711, 2.407, 10.471], [6.648, 6.756, 2.617], [4.103, 10.031, 8.372], [0.308, 10.145, 7.582], [11.972, 5.383, 3.715], [8.059, 2.185, 9.21], [8.471, 5.957, 12.288], [3.399, 2.8, 12.473], [1.517, 10.267, 11.398], [2.26, 0.107, 4.478], [2.938, 10.654, 0.491], [11.482, 11.935, 7.262], [11.527, 14.255, 1.115], [9.3, 13.896, 2.067], [5.3, 3.991, 11.313], [1.535, 14.109, 11.372], [11.44, 1.653, 8.464], [8.258, 3.713, 4.947], [8.76, 6.614, 9.886], [2.978, 13.185, 13.357]], "Te": [[12.059, 7.579, 2.321], [12.905, 11.236, 9.38], [9.176, 10.66, 11.23], [2.071, 8.587, 9.356], [13.316, 0.402, 12.032], [10.901, 1.698, 4.693], [1.567, 0.99, 0.905], [0.498, 5.1, 8.389], [1.827, 8.399, 13.781], [12.379, 7.848, 10.421], [7.65, 7.899, 13.823], [2.634, 2.456, 6.062], [4.123, 11.121, 11.882], [4.516, 6.47, 11.375], [5.175, 4.252, 0.923], [7.902, 13.989, 8.588], [13.023, 10.838, 4.399], [0.366, 5.118, 12.363], [5.834, 5.212, 4.84], [3.878, 13.223, 6.276], [6.612, 6.793, 8.406], [9.364, 12.555, 4.312], [1.68, 4.806, 2.47], [2.067, 11.547, 2.897], [14.113, 13.81, 6.408], [8.64, 3.862, 2.142], [4.191, 8.11, 2.802], [2.939, 7.35, 6.001], [9.999, 5.889, 5.376], [14.077, 11.422, 13.94], [9.215, 0.387, 12.766], [13.087, 7.884, 6.924], [8.218, 11.917, 0.562], [5.132, 0.663, 12.922], [6.555, 1.03, 4.529], [5.778, 3.285, 8.803]]}}, "notes_on_the_results": {"why_null": "Values of tauc_gap_ev that aren't known to be sound are left out. Values of youngs_modulus_gpa, bulk_modulus_gpa and shear_modulus_gpa that aren't known to be sound are left out."}, "run_times": ["melt and quench on a learned NEP in LAMMPS, and an anneal on PET-MAD-S 1.6, 6 runs (100 atoms): 847 to 887 s each on 4 vCPUs (AMD EPYC).", "r²SCAN+rVV10 relaxation in our DFT code, 6 runs (100 atoms): 58 to 175 s each on 8 vCPUs (AMD EPYC, Intel Xeon).", "r²SCAN optical spectrum and HSE06 levels in our DFT code, 6 runs (100 atoms): 126 to 180 s each on 16 vCPUs (AMD EPYC, Intel Xeon)."]}